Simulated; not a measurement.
{"formula": "Tm3Pt2Ga9", "space_group": "Immm", "property": "plasma frequency and Fermi velocity", "method": {"name": "r²SCAN", "program": "Our DFT code and BoltzTraP2 26.3.1", "known_error": "In our tests on 28 metals, its plasma frequencies missed the measured ones by 13% in the median and were mostly too high, most of all in the magnets Fe and FeSn, at 1.7 and 2.6 times the measured."}, "notes": ["BoltzTraP2 interpolated the bands from 372 irreducible k-points. The sums over the Fermi surface are at 300 K, without spin–orbit coupling. The plasma frequency is Drude's, unscreened. All electrons are taken to have one mean free path λ, which isn't calculated. Correlations that make electrons heavier are left out.", "The remaining notes are on the crystal's structure and ground state.", "Tm is calculated as trivalent, with its 4f electrons held in the core, so their moment and levels are left out. Its PAW file is pslibrary's, regenerated with an added f projector that was set by agreement with VASP.", "The ground state's values with spin–orbit coupling are our DFT code's without it, plus the changes that VASP finds in r²SCAN, since our DFT code can't add it with our PAW files that hold 4f electrons in the core."], "values": {"plasma_frequency_eV": 4.14, "rms_fermi_velocity_1e5_m_per_s": 6.57, "resistivity_times_mean_free_path_1e-16_ohm_m2": 20.3, "lowest_plasma_frequency_eV": 2.88, "highest_plasma_frequency_eV": 4.71, "resistivity_times_mean_free_path_along_best_axis_1e-16_ohm_m2": 15.5, "resistivity_times_mean_free_path_along_worst_axis_1e-16_ohm_m2": 35.0}, "structure": {"cell": {"a": 4.145, "b": 9.927, "c": 12.133}, "sites": [["Tm", "2a", 0, 0, 0], ["Tm", "4i", 0, 0, 0.3233], ["Pt", "4h", 0, 0.2252, 0.5], ["Ga", "2d", 0.5, 0, 0.5], ["Ga", "8l", 0, 0.2807, 0.1306], ["Ga", "8l", 0, 0.376, 0.332]], "relaxed_in": "r²SCAN", "starting_structure": "a calculated one from the Materials Project"}, "ground_state": {"method": "r²SCAN", "program": "our DFT code", "energy_above_hull_meV_per_atom": 21, "magnetic_order_without_4f_moments": "none"}, "notes_on_the_results": {"notes": ["The plasma frequency is 4.71 eV along a, 4.57 along b and 2.88 along c, with a root mean square of 4.14. On their own k-mesh, these sums have 0.27 states per eV and atom at the Fermi level.", "The resistivity times λ is 15.5 × 10⁻¹⁶ Ω m² along a, 18.2 along b and 35.0 along c, with a harmonic mean of 20.3."]}, "run_times": {"this_property": ["Our DFT code, r²SCAN single point with band energies, 5 runs (14 atoms, 192 k-points): from 12 s (bands at 60 k-points) to 31 s (bands at 320 k-points) on 16 vCPUs (AMD EPYC), summing to 1.8 min.", "BoltzTraP2, band interpolation and Boltzmann transport, 3 runs (14 atoms, 5 bands): from 6 s (372 irreducible k-points) to 7 s (154 irreducible k-points) on 4 vCPUs (AMD EPYC), summing to 20 s.", "Together these used 31 vCPU-minutes."]}}